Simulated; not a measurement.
{"material": "amorphous Si₅₀La₃₃B₁₇ oxide", "nominal_atomic_percent": {"B": 6.18, "La": 12.0, "O": 63.64, "Si": 18.18}, "how_its_cells_were_made": "The learned potential PET-MAD-S 1.6 cooled 6 melts of about 99 atoms (starting temperature 4200 to 4500 K) at 120 K/ps, with its pressure corrected to DFT's, to 45% of their starting temperature, and then to 300 K in a few ps. VASP, in r²SCAN+rVV10 without spin, then relaxed each glass's atoms and volume at 0 K. Springs kept the hot anions from pairing. So fast a quench leaves more disorder than a real glass has, and the composition may really crystallise or unmix.", "cell": "Number 2 of 6. One cell's values scatter about the glass's.", "atoms_in_the_cell": {"B": 6, "La": 12, "O": 63, "Si": 18}, "structure": {"method": "A learned potential's quench, last relaxed in r²SCAN+rVV10 by our DFT code.", "cubic_cell_side_angstrom": 11.23, "positions_angstrom": {"B": [[4.67, 6.53, 6.42], [7.26, 0.71, 9.98], [6.48, 7.36, 5.39], [0.09, 4.54, 5.73], [3.86, 8.29, 9.62], [2.8, 0.48, 4.39]], "La": [[10.24, 1.56, 1.78], [5.06, 10.87, 7.54], [6.64, 7.97, 10.74], [3.37, 6.19, 0.76], [0.96, 1.54, 6.97], [2.45, 3.8, 3.96], [10.37, 7.39, 5.28], [10.35, 7.3, 9.34], [10.74, 5.34, 2.12], [7.59, 9.42, 2.76], [3.93, 10.17, 1.35], [8.83, 0.15, 7.44]], "O": [[2.07, 2.39, 10.89], [2.91, 7.37, 9.13], [8.45, 11.22, 9.98], [5.2, 3.3, 10.93], [0.8, 6.91, 7.41], [2.67, 8.24, 1.9], [7.8, 7.25, 8.72], [5.01, 1.53, 1.74], [7.59, 3.14, 5.03], [7.77, 4.38, 7.41], [9.45, 9.53, 4.43], [6.63, 0.85, 8.81], [6.85, 0.73, 6.07], [9.71, 2.44, 7.54], [5.56, 5.85, 11.1], [5.98, 10.93, 3.37], [7.68, 7.49, 6.02], [10.42, 0.44, 5.76], [4.26, 0.85, 10.68], [9.0, 6.44, 3.53], [0.42, 7.47, 3.2], [0.9, 3.13, 2.09], [10.13, 4.87, 6.41], [3.02, 0.07, 3.16], [5.56, 4.67, 8.8], [5.27, 7.7, 6.02], [2.28, 1.65, 4.86], [0.66, 9.62, 5.28], [7.09, 9.61, 7.54], [1.39, 4.96, 0.3], [5.63, 2.93, 6.8], [2.61, 6.01, 3.1], [0.3, 5.14, 4.53], [6.44, 7.03, 4.07], [5.52, 5.44, 6.32], [2.68, 8.24, 4.52], [0.6, 8.89, 9.82], [2.53, 8.89, 7.05], [8.76, 10.87, 1.41], [4.09, 8.23, 10.96], [7.37, 1.99, 2.74], [0.07, 0.02, 8.58], [5.3, 2.09, 4.34], [7.09, 4.69, 2.91], [9.91, 3.29, 0.19], [3.38, 6.39, 6.79], [4.66, 9.08, 8.88], [2.02, 11.02, 10.49], [6.11, 9.64, 0.95], [1.04, 3.71, 6.22], [7.26, 7.19, 1.71], [9.53, 8.64, 7.38], [11.13, 0.08, 3.25], [9.47, 3.48, 3.1], [9.6, 5.89, 0.03], [3.08, 10.79, 5.51], [7.63, 4.24, 10.44], [9.8, 4.66, 9.02], [10.76, 10.93, 11.12], [6.86, 1.25, 11.16], [9.01, 8.82, 10.87], [3.3, 3.81, 1.65], [2.9, 1.28, 8.46]], "Si": [[6.39, 2.18, 5.58], [6.05, 4.54, 10.34], [1.92, 3.52, 0.86], [7.48, 6.28, 3.0], [2.03, 7.53, 3.2], [9.34, 3.99, 7.58], [5.92, 1.25, 3.06], [6.17, 4.36, 7.36], [7.92, 3.38, 3.45], [2.24, 9.39, 5.54], [9.24, 4.46, 10.58], [5.37, 1.8, 0.2], [2.77, 1.18, 10.05], [10.68, 10.59, 4.58], [9.22, 10.37, 11.19], [0.56, 10.48, 9.9], [2.31, 7.36, 7.61], [7.95, 8.26, 7.49]]}}, "density": {"method": "The volume that VASP's r²SCAN+rVV10 gave after the learned potential's quench.", "known_error": "It was 4% from the measured density (root mean square) in 45 oxide glasses and dense films.", "g_per_cm3": 3.81}, "thermal_conductivity": {"method": "Calculated by the harmonic theory of Allen and Feldman, in r²SCAN+rVV10 without spin, by our plane-wave PAW DFT code. That relaxed the cell's atoms again at its volume, to 0.003 eV/Å, and found its force constants by perturbation theory, at 500 eV and Γ. They were interpolated to 4×4×4 wavevectors, with the long-ranged forces of the Born charges. A mode's diffusivity sums its couplings to the others by the heat flux, and we gave that sum's delta function a Gaussian's standard deviation of 1.3 meV, which is four spacings of the lower half of the modes. The modes have Bose–Einstein statistics, and the structure is frozen at every temperature. Anharmonicity, the long free paths of sound waves, any electrons' heat and a film's interfaces are left out.", "known_error": "It usually reads low, and it failed its check on films. For about 55 bulk oxide glasses at room temperature, it gave a median 0.8 of the measured value, and 0.65 to 1.1 for eight in ten. About a quarter of those were measured as diffusivities, which we multiplied by our own heat capacities. For 19 oxide and nitride films the median was 0.8 too, but that range was 0.5 to 1.6, and it predicted the changes between one laboratory's films no better than assuming none. In–Zn and In–Ga–Zn oxides read 0.45 to 0.75, and no oxide of Hf or Zr could be checked. Other temperatures are nearly unchecked, and the cold values can be much lower still, as Si₃N₄'s was at 100 K.", "at_300_k_w_per_m_k": 0.59, "along_x_y_and_z_at_300_k_w_per_m_k": [0.544, 0.582, 0.644], "by_temperature_w_per_m_k": {"100 K": 0.334, "150 K": 0.435, "200 K": 0.504, "250 K": 0.553, "300 K": 0.59, "400 K": 0.64, "500 K": 0.672, "600 K": 0.692}}, "dielectric_response": {"method": "Perturbation theory in r²SCAN+rVV10 by our DFT code, on a shifted 2×2×2 mesh, with the ions' part from the harmonic modes at Γ. One soft mode can dominate that part in a cell.", "known_error": "These weren't themselves checked against measurements. In 356 oxide cells both constants were a median 2% above those of a method in VASP, whose static constant erred by about 25% against measured oxides. That one was 1.6 to 1.8 times too high for five of nine films with much La or Zr, and only 0.4 to 0.6 of the four highest measured constants, those of Nb₂O₅, SrTa₂O₆, LaLuO₃ and a bismuth borate.", "electronic_dielectric_constant": 2.86, "static_dielectric_constant": 9.69, "mean_born_charges_e": {"B": 2.23, "La": 3.93, "O": -1.88, "Si": 3.23}}, "run_times": ["r²SCAN+rVV10 relaxation, perturbation theory with a field and Allen–Feldman sums in our DFT code (99 atoms): 436 s on 16 vCPUs (AMD EPYC)."]}